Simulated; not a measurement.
{"formula": "Ag6CoF12", "space_group": "R-3", "property": "surface energy and work function", "of": {"face": "(0 0 0 1)", "termination": "3 F, with 3 F at 0.41 Å and 3 Ag at 0.92 Å beneath it as cut"}, "method": {"name": "r²SCAN on a slab", "program": "dft", "known_error": "In our r²SCAN tests on four faces of Fe and Ni, work functions were 0.25 to 1.0 eV too low, and Fe's mean surface energy matched measurement; other magnets' are untested."}, "notes": ["The slab was started in the crystal's magnetic order, and no other was tried at the face.", "The surface stress is rough: in our test on one face of a metal, it went from 0.8 to 1.9 N/m with the mesh and the thickness.", "The moments are sizes, for each element's outermost atoms, however deep those lie. Each is within a sphere whose radius is about 0.4 of its atom's shortest bond, so a change in that bond at the face changes the value by that alone.", "The cut breaks 7.4 Ag–F (2.49 Å) bonds per nm², besides 7.4 Ag–F (2.60 Å) contacts, for the two new faces together.", "The slab's atoms weren't shaken in DFT, so any distortion that orders the orbitals at the face may have been missed. In our tests with a U on six faces whose ions have a choice of orbitals, shaking lowered two surface energies, by 12 and 23%.", "The slab is bare and stoichiometric. A learned potential (PET-OMat) chose its cut and starting positions, from which r²SCAN relaxed it. A reconstruction may have been missed, and no other thickness was tried.", "The remaining notes are on the crystal's structure and ground state.", "Without a U, r²SCAN can turn an insulating oxide or halide with moments into a metal.", "r²SCAN can give a metal moments that are too large, or that the real one lacks, and can choose the wrong order."], "caution": "Some of these results are doubtful; see the notes after them.", "structure": {"cell": {"a": 9.68, "c": 9.783}, "sites": [["Ag", "18f", 0.0475, 0.2601, 0.6579], ["Co", "3a", 0, 0, 0], ["F", "18f", 0.0315, 0.222, 0.3942], ["F", "18f", 0.0652, 0.1816, 0.8969]], "relaxed_in": "r²SCAN", "starting_structure": "a calculated one from the Alexandria database", "slab": {"atoms": 76, "thickness_A": 13.0, "surface_cell": {"a": 9.68, "b": 9.68, "gamma": 60.0}}}, "values": {"surface_energy_J_per_m2": 0.22, "work_function_eV": 6.62, "tensile_surface_stress_averaged_over_directions_N_per_m": 0.5, "outer_atoms_move_out_from_slab_middle_A": {"F": -0.11}, "moment_within_spheres_of_topmost_atoms_μB": {"Ag": 0.29}, "their_moment_within_spheres_in_the_crystal_μB": {"Ag": 0.31}}, "ground_state": {"method": "r²SCAN", "program": "dft", "energy_above_hull_meV_per_atom": 1, "magnetic_order": "ferromagnetic", "kind_of_order_is_decided_in_this_method": false}, "notes_on_the_results": {"notes": ["The atoms of so soft a crystal can stay where the learned potential left them, with forces under the limit, so the outer atoms' moves are unsure.", "In r²SCAN+U (U = 2.3 eV on Co) the crystal is a metal. Here it's relaxed and cut without the U, which our slabs keep only for closed shells, or for magnets with a clear gap. The slab's d or f electrons may still have settled in other orbitals than the crystal's, which isn't checked directly.", "The remaining notes are on the crystal's structure and ground state.", "The magnetic order is undecided, since the lowest states are too close to rank with confidence."]}, "run_times": {"this_property": ["The learned potential PET-OMat, first guess at the structure, which DFT may not use (19 atoms): 12 s on 4 vCPUs (Intel Xeon).", "The learned potential PET-OMat, screening and relaxations of candidate slabs, 4 runs: from 1.8 min (at most 96 atoms, 1 face) to 6.6 min (at most 96 atoms, 12 faces) on 16 vCPUs, summing to 14 min.", "r²SCAN relaxation in a fixed cell, 3 runs (spin-polarised, cell with vacuum): from 1.9 min (76 atoms, 16 k-points, 6 steps) to 7.1 min (57 atoms, 30 k-points, 9 steps) on 16 vCPUs (AMD EPYC), summing to 11 min.", "r²SCAN single point, 6 runs (spin-polarised): from 2.5 min (76 atoms, 36 k-points, cell with vacuum) to 8.0 min (57 atoms, 63 k-points, cell with vacuum) on 16 vCPUs, summing to 23 min.", "Together these used 13 vCPU-hours.", "These runs were for 3 cuts of its faces together."]}}